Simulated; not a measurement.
{"formula": "Ni5Zn2Ge", "space_group": "I4/mmm", "property": "optical response and colour of a metal", "method": {"name": "r²SCAN", "program": "dft", "known_error": "In our tests on 21 metals, its reflectance near 633 nm missed the measured one by 4 percentage points in the median, but by 19 to 28 in copper, TiN and AuAl₂, and in an earlier test by 38 in VN."}, "notes": ["The spectrum is that of independent particles, without local fields or spin–orbit coupling. The free electrons' damping isn't calculated, but taken as 0.1 eV. The transitions between bands are smeared by 0.1 eV, and their lifetimes, which would smooth peaks and dips, are left out.", "A reflectance is a flat surface's at normal incidence, and the colour is that of its mirror reflection in daylight. They and ε are means over polarisations. The film is free-standing and has that mean ε, and the sunlight is AM1.5G. The sphere is far smaller than the wavelength, and a value for a range is a mean over photon energy.", "The lowest plasmon is taken as the first energy at which ε₁ rises through zero with an ε₂ under 2, or under 5 if that zero is sharp. The strongest peak of energy loss can lie far higher. Over 8 eV ε₁ often grazes zero, so the plasmon can be many eV wide, and another zero could have counted. Its energy hasn't been tested against measurement."], "values": {"unscreened_plasma_energy_of_free_electrons_eV": 4.81, "least_unscreened_plasma_energy_over_polarisations_eV": 4.3, "polarisation_of_plasmon_and_onset": "along c", "lowest_plasmon_eV": 16.88, "interband_onset_eV": null, "reflectance_percent": {"450 nm": 48, "550 nm": 57, "633 nm": 63, "650 nm": 64}, "permittivity_at_633_nm": {"ε1": -9.2, "ε2": 16}, "interband_ε2": {"0.5 eV": 39, "0.75 eV": 41, "1 eV": 38, "1.25 eV": 43, "1.5 eV": 31, "2 eV": 15, "3 eV": 8.3, "5 eV": 12}, "plasmonic_quality_−ε1/ε2_at_633_nm": 0.56, "colour_CIELAB": {"L*": 81, "a*": 1, "b*": 9, "C*": 10}, "sunlight_absorbed_by_an_opaque_piece_percent": 38, "daylight_through_a_10_nm_film_percent": 31, "width_of_hyperbolic_range_eV": 0.0, "absorption_of_a_small_sphere_in_water_um2_per_um3": {"400 to 700 nm": 22, "700 to 1350 nm": 4.0}, "mean_interband_ε2_from_800_to_2500_nm": 39}, "structure": {"cell": {"a": 3.687, "c": 13.321}, "sites": [["Ni", "2a", 0, 0, 0], ["Ni", "8g", 0, 0.5, 0.1223], ["Zn", "4e", 0, 0, 0.2473], ["Ge", "2b", 0, 0, 0.5]], "relaxed_in": "r²SCAN", "starting_structure": "a calculated one from the Alexandria database"}, "ground_state": {"method": "r²SCAN", "program": "dft", "energy_above_hull_meV_per_atom": 35, "magnetic_order": "none"}, "notes_on_the_results": {"notes": ["The free electrons' plasma energy is 4.81 eV (4.3 across c and 5.7 along c). The plasmon is given for light polarised along c, where the crystal conducts best. That polarisation's ε₁ first rises through zero at 3.32 eV, but with an ε₂ of 7.0 that is too damped to count as a plasmon. The lowest zero that is sharp, or has little loss, is the plasmon at 16.88 eV.", "Up to 8 eV, the mean ε₂ of the transitions between bands has a local peak of 12 at 4.9 eV. For light polarised along c, the ε₂ of the transitions between bands is already over 1 at 0.3 eV, the lowest energy that is looked at, so no onset is given. A clear window, in which it stays under 1 just above the plasmon, is looked for only where the plasmon lies under 5 eV.", "At 633 nm, by axis, ε is −6.5 + 16i across c and −15 + 17i along c. Depending on the polarisation, it reflects 60% across c and 71% along c, a contrast of 12 points by the unrounded values.", "Between 0.5 and 5 eV, a small sphere of it in water absorbs with its most prominent peak at 3.12 eV, where its cross-section for each volume is 36 μm² per μm³ and ε is −1.9 + 6.8i for the polarisation that absorbs most. By 5 eV that cross-section has risen further, to 44. The sphere's plasmon needs ε₁ near −3.5 and a small ε₂.", "From 2.97 eV to 3.31 eV, ε₁ is negative for one polarisation and positive for another, and that is the widest of several such stretches. But to count as hyperbolic it has to be larger in size than ε₂ in both, and no such range is 0.05 eV wide. Within that stretch it comes nearest at 3.21 eV, where ε is 1.1 + 8.5i across c and −0.94 + 6.7i along c."]}, "run_times": {"this_property": ["r²SCAN single point with independent-particle optics (8 atoms, 800 k-points, 400-point k-mesh for the optics, 122 bands, k·p interpolation between the k-points): 83 s on 4 vCPUs (AMD EPYC)."]}}